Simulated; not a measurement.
{"formula": "Ba3IrO5", "space_group": "Immm", "property": "a calculation that gave no result", "of": {"calculation": "the phonons' Boltzmann equation", "settings": {"functional": "r2SCAN", "temperature": 300, "grain": 100}}, "method": {"name": "the phonons' Boltzmann equation, for the crystal as relaxed in r²SCAN", "program": "dft"}, "notes": ["The remaining notes are on the crystal's structure and ground state.", "Without a U, r²SCAN can turn an insulating oxide or halide with moments into a metal.", "r²SCAN can give a metal moments that are too large, or that the real one lacks, and can choose the wrong order."], "caution": "The crystal's structure or ground state is in some doubt; see the notes after the results.", "structure": {"cell": {"a": 3.881, "b": 6.183, "c": 12.504}, "sites": [["Ba", "2a", 0, 0, 0], ["Ba", "4j", 0.5, 0, 0.2855], ["Ir", "2c", 0.5, 0.5, 0], ["O", "2d", 0.5, 0, 0.5], ["O", "8l", 0, 0.2368, 0.3815]], "relaxed_in": "r²SCAN", "starting_structure": "a calculated one, made by putting other elements into a structure from the Materials Project or the Crystallography Open Database and relaxing it with the learned potential PET-OMat"}, "ground_state": {"method": "r²SCAN", "program": "dft", "energy_above_hull_meV_per_atom": 21, "magnetic_order": "ferromagnetic", "kind_of_order_is_decided_in_this_method": false}, "notes_on_the_results": {"notes": ["The conductivity isn't settled, since in 2 of the first 2 pairs of displaced supercells the electrons settled with other magnetic moments than the crystal's at rest. The supercells have other k-points and another smearing than the ground state, which can change a metal's moments too.", "The remaining notes are on the crystal's structure and ground state.", "The magnetic order is undecided, since the lowest states are too close to rank with confidence.", "Spin–orbit coupling takes the ground state's largest spin moment from 0.35 to 0.22 μB."]}, "run_times": {"this_calculation": ["Drawing of randomly displaced supercells: 2 s on 4 vCPUs (Intel Xeon).", "r²SCAN single point, 4 runs (spin-polarised): from 29 s (27 atoms, 48 k-points) to 68 s (45 atoms, 32 k-points) on 16 vCPUs (AMD EPYC), summing to 3.1 min.", "Together these used 49 vCPU-minutes."]}}